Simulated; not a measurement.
{"formula": "PtAuSb", "space_group": "C2/m", "property": "Bader charges", "method": {"name": "r²SCAN, with Bader's analysis of the density", "program": "our DFT code", "known_error": "In our tests on over 100 crystals, our DFT code's and VASP's mean charges of an element differed by 0.01 e in the median, and by about 0.3 e at most, in perchlorates, where our DFT code's match a calculation with all the electrons."}, "notes": ["A Bader charge is not an oxidation state: in a salt it's usually smaller, and in an alloy it also counts how the atoms share the space.", "Our own script averages the atoms' charges, and gives any maximum of the density on a bond between two like atoms of a non-metal or metalloid to those atoms.", "Electrons between the atoms, as in an electride, count as an atom's unless the density has a maximum there.", "The values leave out spin–orbit coupling."], "structure": {"cell": {"a": 11.326, "b": 3.86, "c": 5.809, "beta": 108.18}, "sites": [["Pt", "4i", 0.2412, 0, 0.3074], ["Au", "4i", 0.4432, 0, 0.734], ["Sb", "4i", 0.1333, 0, 0.828]], "relaxed_in": "r²SCAN", "starting_structure": "a calculated one from the Alexandria database"}, "values": {"mean_charges_e": {"Pt": -0.56, "Au": -0.24, "Sb": 0.8}, "mean_basin_volumes_Å3": {"Pt": 19.6, "Au": 21.1, "Sb": 19.6}}, "ground_state": {"method": "r²SCAN", "program": "our DFT code", "energy_above_hull_meV_per_atom": 112, "magnetic_order": "none"}, "run_times": {"this_property": ["Our DFT code, r²SCAN single point with Bader charges (6 atoms, 784 k-points): 33 s on 4 vCPUs (AMD EPYC)."]}}